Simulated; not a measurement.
{"material": "K(110) on TaSi₂(10−11) (C40 structure)", "family": "metal films on silicides and a germanide", "design": {"metal": "K(110)", "substrate": "TaSi2(10-11)"}, "interface": "K(110) on TaSi₂(10−11) (C40 structure)", "metal_structure": "bcc", "model": "A clean film on a clean face, at 0 K. It is strained to a common cell with at least six of its atoms to a layer, and never to a smaller one or a multiple of that, even where the two lattices match, so it usually meets the face at many different sites. The work of adhesion is the work to part them, or twice the metal's surface energy if that is less. The contact angle follows from it by the Young–Dupré equation.", "method": "r²SCAN+rVV10 with PAW at 450 eV, in the DFT code. The learned potential PET-MAD searched for the face's reconstruction and the film's placing, and DFT relaxed the lowest that it found, with the ceramic's lower half held and the film's outer layers rigid. There is no dipole correction. Each material's crystal and surface energy, and an insulator's band edges, were calculated once beforehand, and aren't among this design's timed runs.", "check_against_measurements": {"summary": "No measurement of wetting was found for these crystals, so the values are unchecked. On insulating oxides and halides, the same method's changes were 0.73 J/m² off, against 0.84 for predicting none.", "properties": {}}, "known_limit": "The work to part is the strained film's, while the metal's surface energy is the unstrained one. The contact angle, the cap on the work of adhesion and any interface energy therefore mix the two, and may be biased where the strain changes the film's area by over 5%, as it does in this cell. The size of that bias wasn't calculated.", "caution": "Some of these results are doubtful; see the notes after them.", "work_of_adhesion_J_per_m2": 0.26, "work_to_part_J_per_m2": 1.09, "work_to_part_before_sides_relax_J_per_m2": 1.14, "work_to_part_by_PET_MAD_J_per_m2": 0.85, "given_back_as_sides_relax_J_per_m2": {"film": 0.03, "ceramic": 0.01}, "contact_angle_degrees": 0, "metal_surface_energy_J_per_m2": 0.13, "ceramic_surface_energy_mean_of_both_faces_J_per_m2": 2.44, "first_layer_above_highest_ceramic_atom_angstrom": 2.12, "first_layer_to_nearest_ceramic_atom": {"K–Si": {"least_angstrom": 3.32, "mean_angstrom": 3.41, "film_atoms": 7, "film_atoms_near_the_least": 7, "near_means_within_angstrom": 0.35}, "K–Ta": {"least_angstrom": 3.49, "mean_angstrom": 3.67, "film_atoms": 7, "film_atoms_near_the_least": 7, "near_means_within_angstrom": 0.35}}, "in_the_top_angstrom_of_a_cell_of_the_bare_face": "2 Si and 1 Ta", "area_angstrom2": 147.7, "film_principal_strains": [0.0581, 0.0034], "angle_as_laid_between_film_shortest_in_plane_bond_and_face_shortest_repeat_degrees": 0.0, "k_mesh": [5, 1, 1], "crystals": ["TaSi₂ is indexed in P6422, with a = 4.767 Å, c = 6.556 Å, as DFT relaxed it. It started from the Crystallography Open Database's entry 1532207, which PET-MAD relaxed first."], "structure_relaxed_by_PET_MAD": {"cell_angstrom": [[-1.402, 4.556, 0.0], [-29.618, -9.112, 0.0], [0.0, 0.0, 34.604]], "elements": ["Si", "Si", "Si", "Si", "Si", "Si", "Si", "Si", "Si", "Si", "Si", "Si", "Si", "Si", "Si", "Si", "Ta", "Ta", "Ta", "Ta", "Ta", "Ta", "Ta", "Ta", "Ta", "Ta", "Ta", "Ta", "Si", "Si", "Si", "Si", "Si", "Si", "Si", "Si", "Si", "Si", "Si", "Si", "Si", "Si", "Si", "Si", "Si", "Si", "Si", "Si", "Si", "Si", "Si", "Si", "Ta", "Ta", "Ta", "Ta", "Ta", "Ta", "Ta", "Ta", "Ta", "Ta", "Ta", "Ta", "Si", "Si", "Si", "Si", "Si", "Si", "Si", "Si", "Si", "Si", "Si", "Si", "Si", "Si", "Si", "Si", "Si", "Si", "Si", "Si", "Si", "Si", "Si", "Si", "Ta", "Ta", "Ta", "Ta", "Ta", "Ta", "Ta", "Ta", "Ta", "Ta", "Ta", "Ta", "Si", "Si", "Si", "Si", "Si", "Si", "Si", "Si", "K", "K", "K", "K", "K", "K", "K", "K", "K", "K", "K", "K", "K", "K", "K", "K", "K", "K", "K", "K", "K", "K", "K", "K", "K", "K", "K", "K"], "positions_angstrom": [[-15.969, -3.622, 5.619], [-24.074, -3.622, 5.619], [-1.16, 0.934, 5.619], [-9.265, 0.934, 5.619], [-17.905, -4.965, 5.5], [-26.01, -4.965, 5.5], [-3.096, -0.409, 5.5], [-11.201, -0.409, 5.5], [-21.239, -3.959, 6.242], [-27.943, -8.515, 6.242], [-6.43, 0.596, 6.242], [-13.134, -3.959, 6.242], [-18.674, -2.119, 6.922], [-25.377, -6.675, 6.922], [-3.865, 2.437, 6.922], [-10.568, -2.119, 6.922], [-16.292, -1.247, 6.799], [-22.996, -5.803, 6.799], [-1.483, 3.309, 6.799], [-8.187, -1.247, 6.799], [-19.757, -6.047, 7.307], [-27.862, -6.047, 7.307], [-4.948, -1.491, 7.307], [-13.053, -1.491, 7.307], [-17.306, -4.055, 8.021], [-25.412, -4.055, 8.021], [-2.497, 0.501, 8.021], [-10.603, 0.501, 8.021], [-22.929, -3.316, 7.916], [-29.633, -7.872, 7.916], [-8.12, 1.24, 7.916], [-14.824, -3.316, 7.916], [-19.85, -3.614, 8.404], [-27.955, -3.614, 8.404], [-5.041, 0.942, 8.404], [-13.146, 0.942, 8.404], [-21.596, -5.336, 9.058], [-29.701, -5.336, 9.058], [-6.787, -0.78, 9.058], [-14.892, -0.78, 9.058], [-17.319, -1.497, 9.158], [-24.023, -6.053, 9.158], [-2.51, 3.059, 9.158], [-9.214, -1.497, 9.158], [-18.363, -5.642, 9.733], [-26.469, -5.642, 9.733], [-3.554, -1.086, 9.733], [-11.66, -1.086, 9.733], [-15.906, -3.706, 10.234], [-24.012, -3.706, 10.234], [-1.097, 0.849, 10.234], [-9.203, 0.849, 10.234], [-21.544, -2.887, 10.262], [-28.247, -7.443, 10.262], [-6.734, 1.668, 10.262], [-13.438, -2.887, 10.262], [-18.384, -3.161, 10.85], [-25.089, -7.719, 10.845], [-3.571, 1.397, 10.848], [-10.276, -3.161, 10.851], [-15.925, -1.157, 11.452], [-22.633, -5.713, 11.449], [-1.119, 3.397, 11.446], [-7.817, -1.159, 11.449], [-20.143, -4.995, 11.465], [-28.247, -4.997, 11.46], [-5.328, -0.435, 11.465], [-13.434, -0.437, 11.47], [-16.997, -5.211, 11.983], [-25.105, -5.214, 11.975], [-2.186, -0.651, 11.98], [-10.288, -0.655, 11.987], [-20.168, -2.385, 12.548], [-26.871, -6.944, 12.54], [-5.347, 2.173, 12.528], [-12.055, -2.386, 12.549], [-22.613, -3.148, 12.611], [-29.316, -7.704, 12.602], [-7.799, 1.409, 12.601], [-14.499, -3.148, 12.615], [-16.918, -2.701, 13.382], [-25.029, -2.701, 13.37], [-2.102, 1.866, 13.39], [-10.204, 1.857, 13.385], [-21.177, -5.318, 14.097], [-29.266, -5.322, 14.066], [-6.347, -0.755, 14.023], [-14.463, -0.755, 14.098], [-18.794, -4.485, 13.704], [-26.887, -4.49, 13.701], [-3.96, 0.07, 13.724], [-12.076, 0.069, 13.715], [-16.946, -0.223, 14.318], [-23.663, -4.782, 14.313], [-2.134, 4.338, 14.31], [-8.813, -0.217, 14.331], [-21.164, -2.806, 14.804], [-27.871, -7.378, 14.788], [-6.336, 1.759, 14.76], [-13.038, -2.794, 14.807], [-18.808, -1.894, 14.952], [-25.505, -6.47, 14.968], [-3.992, 2.666, 15.014], [-10.682, -1.9, 14.966], [-15.535, -2.405, 15.553], [-23.672, -2.403, 15.531], [-0.714, 2.211, 15.545], [-8.796, 2.204, 15.523], [-26.942, -4.459, 17.36], [-22.609, -4.77, 17.926], [-18.078, -4.116, 17.315], [-15.23, -0.133, 17.862], [-9.605, -4.082, 17.349], [-5.56, -0.262, 17.532], [-31.907, -4.997, 17.848], [-28.695, -6.88, 21.413], [-25.323, -3.521, 21.726], [-20.975, -1.985, 21.413], [-16.292, -3.181, 21.755], [-11.954, -1.784, 21.416], [-8.419, 1.567, 21.54], [-3.474, 0.545, 21.678], [-27.97, -3.27, 25.355], [-22.738, -5.223, 25.355], [-18.908, -2.62, 25.355], [-15.077, -0.016, 25.355], [-9.844, -1.969, 25.355], [-6.014, 0.634, 25.355], [-31.801, -5.874, 25.355], [-29.185, -6.85, 29.104], [-25.354, -4.247, 29.104], [-21.524, -1.643, 29.104], [-16.291, -3.596, 29.104], [-12.461, -0.993, 29.104], [-8.63, 1.611, 29.104], [-3.398, -0.342, 29.104]]}, "structure_relaxed_by_DFT": {"cell_angstrom": [[-1.402, 4.556, 0.0], [-29.618, -9.112, 0.0], [0.0, 0.0, 34.604]], "elements": ["Si", "Si", "Si", "Si", "Si", "Si", "Si", "Si", "Si", "Si", "Si", "Si", "Si", "Si", "Si", "Si", "Ta", "Ta", "Ta", "Ta", "Ta", "Ta", "Ta", "Ta", "Ta", "Ta", "Ta", "Ta", "Si", "Si", "Si", "Si", "Si", "Si", "Si", "Si", "Si", "Si", "Si", "Si", "Si", "Si", "Si", "Si", "Si", "Si", "Si", "Si", "Si", "Si", "Si", "Si", "Ta", "Ta", "Ta", "Ta", "Ta", "Ta", "Ta", "Ta", "Ta", "Ta", "Ta", "Ta", "Si", "Si", "Si", "Si", "Si", "Si", "Si", "Si", "Si", "Si", "Si", "Si", "Si", "Si", "Si", "Si", "Si", "Si", "Si", "Si", "Si", "Si", "Si", "Si", "Ta", "Ta", "Ta", "Ta", "Ta", "Ta", "Ta", "Ta", "Ta", "Ta", "Ta", "Ta", "Si", "Si", "Si", "Si", "Si", "Si", "Si", "Si", "K", "K", "K", "K", "K", "K", "K", "K", "K", "K", "K", "K", "K", "K", "K", "K", "K", "K", "K", "K", "K", "K", "K", "K", "K", "K", "K", "K"], "positions_angstrom": [[-15.969, -3.622, 5.619], [-24.074, -3.622, 5.619], [-1.16, 0.934, 5.619], [-9.265, 0.934, 5.619], [-17.905, -4.965, 5.5], [-26.01, -4.965, 5.5], [-3.096, -0.409, 5.5], [-11.201, -0.409, 5.5], [-21.239, -3.959, 6.242], [-27.943, -8.515, 6.242], [-6.43, 0.596, 6.242], [-13.134, -3.959, 6.242], [-18.674, -2.119, 6.922], [-25.377, -6.675, 6.922], [-3.865, 2.437, 6.922], [-10.568, -2.119, 6.922], [-16.292, -1.247, 6.799], [-22.996, -5.803, 6.799], [-1.483, 3.309, 6.799], [-8.187, -1.247, 6.799], [-19.757, -6.047, 7.307], [-27.862, -6.047, 7.307], [-4.948, -1.491, 7.307], [-13.053, -1.491, 7.307], [-17.306, -4.055, 8.021], [-25.412, -4.055, 8.021], [-2.497, 0.501, 8.021], [-10.603, 0.501, 8.021], [-22.929, -3.316, 7.916], [-29.633, -7.872, 7.916], [-8.12, 1.24, 7.916], [-14.824, -3.316, 7.916], [-19.85, -3.614, 8.404], [-27.955, -3.614, 8.404], [-5.041, 0.942, 8.404], [-13.146, 0.942, 8.404], [-21.596, -5.336, 9.058], [-29.701, -5.336, 9.058], [-6.787, -0.78, 9.058], [-14.892, -0.78, 9.058], [-17.319, -1.497, 9.158], [-24.023, -6.053, 9.158], [-2.51, 3.059, 9.158], [-9.214, -1.497, 9.158], [-18.363, -5.642, 9.733], [-26.469, -5.642, 9.733], [-3.554, -1.086, 9.733], [-11.66, -1.086, 9.733], [-15.906, -3.706, 10.234], [-24.012, -3.706, 10.234], [-1.097, 0.849, 10.234], [-9.203, 0.849, 10.234], [-21.544, -2.887, 10.262], [-28.247, -7.443, 10.262], [-6.734, 1.668, 10.262], [-13.438, -2.887, 10.262], [-18.383, -3.165, 10.853], [-25.086, -7.721, 10.851], [-3.57, 1.392, 10.848], [-10.275, -3.164, 10.852], [-15.924, -1.151, 11.496], [-22.63, -5.709, 11.492], [-1.115, 3.403, 11.49], [-7.818, -1.149, 11.49], [-20.131, -4.994, 11.488], [-28.232, -4.994, 11.482], [-5.314, -0.435, 11.491], [-13.423, -0.436, 11.493], [-17.022, -5.227, 11.969], [-25.127, -5.227, 11.966], [-2.211, -0.666, 11.97], [-10.313, -0.668, 11.973], [-20.184, -2.399, 12.536], [-26.883, -6.952, 12.536], [-5.36, 2.163, 12.528], [-12.07, -2.398, 12.535], [-22.608, -3.147, 12.626], [-29.308, -7.703, 12.618], [-7.796, 1.415, 12.615], [-14.497, -3.144, 12.627], [-16.917, -2.748, 13.366], [-25.03, -2.745, 13.362], [-2.106, 1.812, 13.367], [-10.204, 1.813, 13.368], [-21.184, -5.37, 13.938], [-29.275, -5.38, 13.916], [-6.357, -0.809, 13.907], [-14.473, -0.808, 13.944], [-18.776, -4.503, 13.727], [-26.876, -4.502, 13.722], [-3.95, 0.057, 13.748], [-12.062, 0.055, 13.74], [-16.945, -0.248, 14.278], [-23.66, -4.804, 14.275], [-2.128, 4.309, 14.26], [-8.821, -0.238, 14.276], [-21.17, -2.842, 14.823], [-27.874, -7.421, 14.817], [-6.348, 1.719, 14.791], [-13.048, -2.828, 14.817], [-18.792, -1.956, 14.865], [-25.5, -6.516, 14.895], [-3.978, 2.612, 14.93], [-10.666, -1.952, 14.874], [-15.554, -2.4, 15.48], [-23.68, -2.388, 15.471], [-0.738, 2.208, 15.477], [-8.821, 2.204, 15.475], [-26.911, -4.551, 17.386], [-22.517, -4.661, 17.912], [-18.08, -4.244, 17.348], [-15.185, -0.107, 17.853], [-9.541, -4.187, 17.379], [-5.566, -0.313, 17.517], [-31.949, -4.909, 17.827], [-28.824, -6.784, 21.474], [-25.347, -3.53, 21.687], [-21.108, -1.855, 21.537], [-16.323, -3.153, 21.697], [-12.038, -1.712, 21.524], [-8.467, 1.658, 21.538], [-3.478, 0.406, 21.7], [-27.931, -3.26, 25.324], [-22.698, -5.212, 25.324], [-18.868, -2.609, 25.324], [-15.037, -0.006, 25.324], [-9.805, -1.958, 25.324], [-5.974, 0.645, 25.324], [-31.761, -5.863, 25.324], [-29.145, -6.84, 29.073], [-25.315, -4.236, 29.073], [-21.484, -1.633, 29.073], [-16.252, -3.585, 29.073], [-12.421, -0.982, 29.073], [-8.59, 1.622, 29.073], [-3.358, -0.331, 29.073]]}, "work_of_adhesion_is_capped": "The calculated work to part is larger than the metal's own work of cohesion, so the work of adhesion is the latter. The work to part is the interface's, and a margin of under about 0.1 J/m² doesn't settle which would break first.", "notes_on_the_results": {"warnings": ["The first layer's atoms have moved sideways against one another by 1.2 Å in rms, so that layer has turned or rearranged under the rest of the film, and the results are for that structure. In PET-MAD this placing takes 0.85 J/m² to part, against a median of 0.84 for all 16."]}, "run_times": ["search of a film's placings with PET-MAD (136 atoms): 171 s on 16 vCPUs (AMD EPYC).", "r²SCAN+rVV10 relaxation of a slab, 5 runs (28 to 136 atoms): 17 to 354 s each on 16 vCPUs (AMD EPYC, Intel Xeon)."]}